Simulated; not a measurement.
{"formula": "C10H18Cl3EuN2O5", "space_group": "P-1", "property": "relaxed structure and formation energy", "method": {"name": "r²SCAN+rVV10", "program": "dft", "known_error": "On molecular and organic crystals with hydrogen in our tests, none with a Hubbard U, it put 14 formation energies 0.1 eV per atom below their measured enthalpies, and made volumes 5% too small, on average. Its competing phases and elements may have used any of our builds. Put on one zero, their energies agreed within 0.13 meV per atom in nine of ten, but about one magnetic run in fifty ended in another state."}, "notes": ["The hull is built from a list of measured and predicted phases of these elements, in the same method. Most of those were relaxed by a learned potential and then loosely by DFT, which in a few left the potential's cell as it was.", "The formation energy leaves out zero-point energy, which matters with so much hydrogen.", "The cohesive energy is relative to free atoms, and not to free molecules.", "An organic compound can lie far above the hull and still keep, since its bonds change only over high barriers.", "The groups are judged by their atoms' distances, and leave out bonds to metals.", "A label such as N1 counts that element's sites, in the structure's order.", "Our list of phases has no other structure of this formula, so none was compared.", "r²SCAN puts Eu's filled 4f levels too high, which narrows the gap of a compound of divalent Eu or closes it, and its volume can be 5% too small. It also binds trivalent Eu too weakly, by about 0.6 eV for each Eu atom beyond its usual error, in our test against measurement.", "Beside the open 4f shell of trivalent Ce, Eu or Yb, the gap in r²SCAN+rVV10 usually opens at the 4f levels, and was 4 to 8 times too narrow in our tests on five oxides.", "r²SCAN+rVV10 can choose the wrong magnetic order, or give one to a crystal that really has none."], "caution": "Some of these results are doubtful; see the notes after them.", "values": {"formation_energy_eV_per_atom": -0.663, "energy_above_hull_meV_per_atom": 137, "cohesive_energy_eV_per_atom": 4.49, "band_gap_eV": 0.24, "gap_is_direct": true, "least_direct_gap_eV": 0.24, "density_g_per_cm3": 2.03, "volume_Å3_per_atom": 10.56, "magnetic_order": "ferromagnetic", "kind_of_order_is_decided_in_this_method": false, "net_moment_μB_per_formula_unit": 6.0, "covalent_groups_of_non_metals_per_formula_unit": {"C10H8N2": 1, "H2O": 5}, "dimensions_of_bonding": 0, "is_polar": false, "nearest_neighbours_Å": {"H–O": 0.97, "H–C": 1.08, "N–C": 1.34, "H–Cl": 2.03, "Eu–O": 2.37}, "neighbours": {"N1 and N2": "2 C at 1.34 to 1.35 Å (119° apart) and 1 Eu at 2.54 to 2.55 Å", "H1, H7, H9, H13, H16, H17 and H18": "1 O at 0.98 to 0.99 Å, facing 1 Cl at 2.03 to 2.23 Å (O–H···Cl 152 to 176°)", "H2, H3, H4, H8, H10, H11, H12 and H15": "1 C at 1.08 to 1.09 Å", "H5 and H14": "1 O at 0.97 to 0.99 Å, facing 1 O at 1.76 to 1.96 Å (O–H···O 149 to 177°)", "H6": "1 O at 0.98 Å, facing 1 O at 1.73 Å (O–H···O 161°)", "Eu": "4 O at 2.37 to 2.49 Å, 2 N at 2.54 and 2.55 Å and 2 Cl at 2.74 and 2.81 Å [EuO₄N₂Cl₂ square antiprism]", "C1 and C3": "1 H at 1.08 Å, 1 N at 1.34 Å and 1 C at 1.39 Å (N–C–C 123°)", "C2, C6, C7, C8, C9 and C10": "1 H at 1.08 to 1.09 Å and 2 C at 1.39 to 1.40 Å (C–C–C 118 to 120°)", "C4 and C5": "1 N at 1.35 Å and 2 C at 1.39 to 1.47 Å", "O1, O2, O3 and O4": "2 H at 0.97 to 0.99 Å (104 to 105° apart) and 1 Eu at 2.37 to 2.49 Å", "O5": "2 H at 0.98 Å (106° apart)", "Cl1 and Cl2": "1 H at 2.09 to 2.14 Å (bonded to another atom) and 1 Eu at 2.74 to 2.81 Å", "Cl3": "1 H at 2.03 Å"}, "lowest_mixture_of_other_formulas": [{"formula": "NH4Cl", "space_group": "P-43m", "share_of_atoms": 0.308, "formation_energy_eV_per_atom": -0.706, "structure_is_from": "the Materials Project"}, {"formula": "C", "share_of_atoms": 0.244}, {"formula": "H2O", "space_group": "R-3", "share_of_atoms": 0.231, "formation_energy_eV_per_atom": -1.067, "structure_is_from": "the Materials Project"}, {"formula": "Eu(OH)2Cl", "space_group": "P2_1/m", "share_of_atoms": 0.154, "formation_energy_eV_per_atom": -2.08, "structure_is_by_analogy": true}, {"formula": "CH4", "space_group": "I-43m", "share_of_atoms": 0.064, "formation_energy_eV_per_atom": -0.258, "structure_is_from": "the Materials Project"}], "energy_above_that_mixture_meV_per_atom": 137}, "structure": {"cell": {"a": 6.882, "b": 10.983, "c": 11.303, "alpha": 89.01, "beta": 86.8, "gamma": 74.96}, "sites": [["N", "2i", 0.1104, 0.0874, 0.1962], ["N", "2i", 0.159, 0.3199, 0.1518], ["H", "2i", 0.029, 0.4579, 0.6139], ["H", "2i", 0.0272, 0.9589, 0.3104], ["H", "2i", 0.1355, 0.7794, 0.1749], ["H", "2i", 0.1409, 0.4999, 0.2084], ["H", "2i", 0.1969, 0.9214, 0.5205], ["H", "2i", 0.25, 0.455, 0.6378], ["H", "2i", 0.2601, 0.1002, 0.5215], ["H", "2i", 0.267, 0.571, 0.0153], ["H", "2i", 0.3011, 0.9021, 0.6388], ["H", "2i", 0.288, 0.8145, 0.9716], ["H", "2i", 0.3133, 0.2029, 0.8789], ["H", "2i", 0.3221, 0.0264, 0.9201], ["H", "2i", 0.3365, 0.0383, 0.3978], ["H", "2i", 0.3556, 0.3255, 0.4662], ["H", "2i", 0.3504, 0.4199, 0.8473], ["H", "2i", 0.4069, 0.3287, 0.3298], ["H", "2i", 0.4049, 0.6758, 0.3986], ["H", "2i", 0.4444, 0.2449, 0.641], ["Eu", "2i", 0.0047, 0.7338, 0.6538], ["C", "2i", 0.0931, 0.9716, 0.2234], ["C", "2i", 0.1548, 0.8704, 0.1464], ["C", "2i", 0.1814, 0.4362, 0.1337], ["C", "2i", 0.1919, 0.1073, 0.0884], ["C", "2i", 0.2093, 0.236, 0.0623], ["C", "2i", 0.2392, 0.8901, 0.0358], ["C", "2i", 0.2514, 0.4758, 0.0263], ["C", "2i", 0.258, 0.0097, 0.0065], ["C", "2i", 0.277, 0.27, 0.951], ["C", "2i", 0.2983, 0.3912, 0.933], ["O", "2i", 0.113, 0.511, 0.6402], ["O", "2i", 0.2126, 0.0806, 0.4456], ["O", "2i", 0.23, 0.8617, 0.5855], ["O", "2i", 0.2961, 0.3292, 0.3885], ["O", "2i", 0.4517, 0.3264, 0.6069], ["Cl", "2i", 0.0827, 0.6999, 0.4081], ["Cl", "2i", 0.3368, 0.6733, 0.7869], ["Cl", "2i", 0.4118, 0.0621, 0.6922]], "relaxed_in": "r²SCAN+rVV10", "before_relaxation": {"source": "a measured one from the Crystallography Open Database", "space_group": "P-1", "cell": {"a": 6.96, "b": 11.046, "c": 11.432, "alpha": 89.29, "beta": 85.97, "gamma": 75.6}, "sites": [["N", "2i", 0.1154, 0.0856, 0.1949], ["N", "2i", 0.1639, 0.3179, 0.1509], ["H", "2i", 0.0417, 0.4638, 0.6198], ["H", "2i", 0.0449, 0.955, 0.297], ["H", "2i", 0.1473, 0.7881, 0.1664], ["H", "2i", 0.154, 0.488, 0.194], ["H", "2i", 0.1994, 0.912, 0.5282], ["H", "2i", 0.2209, 0.4689, 0.6379], ["H", "2i", 0.2603, 0.0979, 0.5057], ["H", "2i", 0.273, 0.553, 0.018], ["H", "2i", 0.2745, 0.9061, 0.6328], ["H", "2i", 0.2831, 0.8237, 0.9786], ["H", "2i", 0.303, 0.209, 0.888], ["H", "2i", 0.3126, 0.0253, 0.9291], ["H", "2i", 0.3219, 0.0523, 0.4007], ["H", "2i", 0.3381, 0.3299, 0.454], ["H", "2i", 0.342, 0.413, 0.857], ["H", "2i", 0.3924, 0.3311, 0.3372], ["H", "2i", 0.4334, 0.6666, 0.3937], ["H", "2i", 0.4397, 0.2623, 0.6358], ["Eu", "2i", 0.0002, 0.7365, 0.6551], ["C", "2i", 0.1001, 0.9692, 0.2212], ["C", "2i", 0.1604, 0.8689, 0.1442], ["C", "2i", 0.1876, 0.4331, 0.1312], ["C", "2i", 0.1938, 0.1055, 0.0866], ["C", "2i", 0.2108, 0.2353, 0.0609], ["C", "2i", 0.2405, 0.8901, 0.0338], ["C", "2i", 0.2526, 0.4728, 0.0235], ["C", "2i", 0.2577, 0.0094, 0.0045], ["C", "2i", 0.2745, 0.269, 0.9495], ["C", "2i", 0.2965, 0.3889, 0.9312], ["O", "2i", 0.1032, 0.5151, 0.6439], ["O", "2i", 0.2147, 0.0837, 0.4416], ["O", "2i", 0.2162, 0.8668, 0.5892], ["O", "2i", 0.2953, 0.3297, 0.3862], ["O", "2i", 0.4447, 0.3327, 0.6066], ["Cl", "2i", 0.0856, 0.6974, 0.4151], ["Cl", "2i", 0.3267, 0.6743, 0.7821], ["Cl", "2i", 0.4075, 0.0656, 0.6876]]}}, "measured": ["Measured at 100 K: a = 6.960 Å, b = 11.046 Å, c = 11.432 Å, α = 89.29°, β = 85.97° and γ = 75.60° (Puntus et al., The journal of physical chemistry. B, 2009; COD 1516402). The relaxed volume is 3.0% smaller. In the measured cell, the relaxed fractional coordinates put every atom but H within 0.11 Å of its measured place, and every H within 0.23 Å. A measured place of H is often rough, above all where it was found with X-rays, which hardly see H and put it too near the atom that it is bonded to."], "notes_on_the_results": {"notes": ["DFT reaches this structure both by itself and after a learned potential has taken the relaxation's first steps. No distortion of lower symmetry was looked for, except any that an order of spins or orbitals brings, so the crystal may be unstable against one.", "The lowest orders that were compared lie within 1 meV per magnetic atom of each other, so in this method the crystal would order only below about 10 K, if at all, unless other pairs of spins couple more strongly.", "The strongest bonds, judged by their lengths, form separate EuC₁₀O₄N₂H₁₆Cl₂ and H₂O groups and single Cl atoms, and the shortest contact between those is H–O at 1.73 Å. Between atoms other than H it is O–O at 2.68 Å.", "The formation energy is relative to N₂ molecules, H₂ molecules, distorted bcc Eu (antiferromagnetic in r²SCAN+rVV10), graphite, O₂ molecules and Cl₂ molecules.", "Its Eu has a moment of about 6 μB, which marks it as trivalent, or nearly so. The real trivalent ion has no moment in its ground state, since its orbital moment, which is left out here, cancels its spin. r²SCAN+rVV10 also puts its one empty majority-spin 4f level at or just above the Fermi level, which closes any real gap or makes it far too narrow.", "The magnetic order is undecided, since the lowest states are too close to rank with confidence.", "The band gap is direct, at a point near k = (0.18, 0.29, −0.35). Both edges of the gap belong to the majority spin. The valence bands are as high at a point near k = (0.17, 0.28, 0), to within 0.01 eV. The conduction bands are as low at the zone-boundary point k = (0, 0.5, 0.5), to within 0.01 eV. Here k is in the reciprocal axes of the conventional cell."]}, "run_times": {"relaxation_and_ground_state": ["The learned potential PET-OMat, first guess at the structure, which DFT may not use (78 atoms): 32 s on 4 vCPUs (AMD EPYC).", "r²SCAN+rVV10 single point, 25 runs (spin-polarised): from 12 s (78 atoms, 18 k-points, light settings) to 2.3 min (78 atoms, 64 k-points) on 16 vCPUs, summing to 18 min.", "r²SCAN+rVV10 relaxation, 5 runs (78 atoms, spin-polarised): from 50 s (12 k-points, 8 steps) to 7.2 min (48 k-points, 13 steps) on 16 vCPUs, summing to 13 min.", "r²SCAN+rVV10 single point with band energies, 2 runs (78 atoms, 60 k-points, spin-polarised): 82 s (bands at 45 k-points) and 1.8 min (bands at 108 k-points) on 16 vCPUs (AMD EPYC).", "Together these used 9.1 vCPU-hours."]}}